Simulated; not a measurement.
{"formula": "GaCrF5", "space_group": "Immm", "property": "band gap", "method": {"name": "HSE06, without phonons or spin–orbit coupling", "program": "dft", "known_error": "In our tests on 44 magnetic insulators of 3d metals, HSE06 missed the measured gap, mostly an edge of absorption, by 0.7 eV on average, and was usually too wide."}, "notes": ["Whether the gap is direct is judged in the zone of the magnetic cell, which is twice as large as the crystal's primitive cell and folds its bands.", "Excitations within a partly filled d shell can absorb light far below this gap.", "The remaining notes are on the crystal's structure and ground state.", "r²SCAN+U can choose the wrong magnetic order, or give one to a crystal that really has none."], "structure": {"cell": {"a": 3.749, "b": 6.281, "c": 7.639}, "sites": [["Ga", "2a", 0, 0, 0], ["Cr", "2c", 0.5, 0.5, 0], ["F", "2b", 0, 0.5, 0.5], ["F", "4g", 0, 0.2997, 0], ["F", "4i", 0, 0, 0.2456]], "relaxed_in": "r²SCAN+U (U = 1 eV on Cr)", "starting_structure": "a calculated one from the Alexandria database"}, "values": {"band_gap_eV": 3.66, "gap_type": "direct", "least_direct_gap_eV": 3.66, "sizes_of_the_largest_moments_within_atomic_spheres_μB": {"Cr": 3.12}}, "ground_state": {"method": "r²SCAN+U", "program": "dft", "energy_above_hull_meV_per_atom": 60, "band_gap_eV": 1.86, "magnetic_order": "antiferromagnetic"}, "run_times": {"this_property": ["HSE06 single point with band energies (14 atoms, 45 k-points, bands at 7 k-points, spin-polarised): 29 s on 16 vCPUs (AMD EPYC)."]}}